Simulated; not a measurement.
{"series": "Guests making the same hops into vacancies of amorphous Ru₅₀Zr₅₀, in which only the guest changes", "guest": "B", "host": "amorphous Ru₅₀Zr₅₀", "what": "One B atom on a site of Ru or Zr, hopping into a vacancy of that site's element beside it. A real glass needn't diffuse by vacancies, which can close up, above all when it's warm.", "method": "Plane-wave PAW DFT in our DFT code, in neutral cells at the host's own lattice, with a Gaussian smearing of 0.1 eV and no vibrational terms. r²SCAN relaxed the atoms to about 0.025 eV/Å, and ran climbing-image elastic bands to 0.06, at the one k-point (¼, ¼, ¼) and without the program's default test that a top has only one unstable direction. Its energies are single points with a search for lower electronic states, on a shifted 2×2×2 mesh, with a smooth cutoff centred on 510 eV, and are extrapolated to no smearing. PBEsol and RPBE have the same structures, scaled to the host's volume in that functional, with no relaxation or search of their own, so a very low barrier can come out negative. They start from r²SCAN's state, or for a foreign guest from V to Ni afresh, with a moment on it.", "search": "The learned potential PET-MAD-S 1.6 tried 24 random vacancies, each with up to three of its nearest like atoms. 14 stayed open at both ends of a hop with a barrier, and each took its easiest such hop. r²SCAN ran 12 of them for the host's own atom, and these are among those that it confirmed. So they aren't a fair sample of all its sites, and probably favour that atom over a guest. A guest starts from that atom's band. The potential also relaxed three bowed paths for it, and r²SCAN ran the lowest that went another way, if that was about as low. Other neighbours' hops, and the vacancy's way back round the guest, weren't tried.", "definitions": "The substitution energy is that of exchanging a host atom for the guest, with both elements as reservoirs. It and the binding count from any lower state to which the host relaxed once its atom was put back (host_settled_by_eV). A vacancy's formation energy is against its own element too. The binding is positive where the guest makes the vacancy cheaper to form. The barrier is the path's top over its start. The activation over the host's own atom is the guest's barrier, less that atom's on the same hop and less the binding. An element's reference is its crystal, relaxed in each functional: α-rhombohedral B; hexagonal close-packed Ru; hexagonal close-packed Zr. A rate is (kT/h) exp(−barrier/kT), with that prefactor assumed, for a guest that is already at the start. It ignores the hop back, and so is no rate of diffusion. Neighbours lie within 0.45 Å of the sum of the two covalent radii. Charges and volumes are Bader's, and are null where the program warned of unstable basins at or beside the guest, and for Be, whose charges proved erratic. Moments are Hirshfeld's, and in a host that is otherwise no magnet a small one on the cell alone may be an artefact. atoms_near lists those within 3.6 Å of the guest, by their x, y and z from it in Å. band is at the one k-point, and gives each image's distance of the guest from its start in Å, and its energy in eV. Of the other bands, an unfinished one was usually stopped as too high, so its top is no saddle, and one to no well ends under 0.05 eV below its top. band's_warnings are the program's own codes. estimated_change_at_a_relaxed_volume_eV comes from the pressures and the bulk modulus, and isn't included in any value.", "lab_check": "This missed its check. In 14 cases in glasses of metals alone, changes between guests in the main method's mean activation over the host's own atom were set against those in measured activation energies of diffusion (Hahn et al., 1987; Dörner and Mehrer, 1991; Sharma et al., 1994; Faupel et al., 2003). They were off by a mean of 0.28 eV, or 99% of their measured size, and 3 of the 6 over 0.3 eV had the right sign. No barrier, binding, substitution energy or vacancy's energy was checked by itself.", "known_errors": "Sites differ, and one guest's barriers in one host scatter by a median 60% of their mean. A missed path leaves a barrier too high. Twice as many bowed paths from another seed moved 48 barriers by a mean of 0.000 eV (0.0% of their mean size). Going from the one k-point to the mesh moved 1309 barriers of voids and vacancies by a mean of 0.05 eV (5% of their mean size), and a 3×3×3 mesh then moved 16 voids' barriers by a mean of 0.02 eV (1% of their mean size). VASP's r²SCAN, on the same structures, differed from 23 barriers by a mean of 0.005 eV (0.5% of their mean size). The test of a top's order left 13 voids' barriers unchanged, 12 of them in metallic glasses. Three more, in trial cells of nitrides, gave no comparison, as the repeat found a lower start. No larger cell was tried.", "the_host": {"cells": "3 periodic cells with no surface, chosen from four or five for a low energy and no strong Bragg peak, though so small a cell can be partly ordered or demixed. Learned potentials quenched them from the melt (NEP89, under 1 GPa, at about 7 and 30 K/ps; PET-MAD-S 1.6 at about 50 K/ps). The learned PET-MAD-S 1.6 annealed each briefly and kept whichever of 570 or more local disturbances, swaps of unlike atoms among them, lowered it, and r²SCAN relaxed it to about zero stress. Such a glass can still settle further, and a deposited film can be more porous, less pure or crystalline.", "atoms_in_a_cell": {"Ru": 50, "Zr": 50}, "in_r²SCAN_without_spin": {"density_g_cm3": 8.82, "one_cell's_rough_bulk_modulus_GPa": 170, "states_at_the_Fermi_level_per_eV_and_atom": 0.71}}, "over_the_hops": {"on_Ru_sites": {"substitution_energy_eV": {"count": 3, "mean": {"r²SCAN": 0.29, "PBEsol": 0.27, "RPBE": 0.35}, "r²SCAN's_range": [0.13, 0.58], "r²SCAN's_standard_error": 0.15, "methods'_agreement_beyond_0.05_eV": {"on_each_member's_sign": {"agree": 3, "disagree": 0}, "on_each_pair's_order": {"agree": 2, "disagree": 0, "too_close_to_tell": 1}}}, "binding_to_the_vacancy_eV": {"count": 1, "mean": {"r²SCAN": -0.36, "PBEsol": -0.38, "RPBE": -0.38}, "methods'_agreement_beyond_0.05_eV": {"on_each_member's_sign": {"agree": 1, "disagree": 0}}}, "barrier_eV": {"count": 3, "mean": {"r²SCAN": 1.13, "PBEsol": 1.16, "RPBE": 1.06}, "r²SCAN's_range": [0.77, 1.43], "r²SCAN's_standard_error": 0.19, "methods'_agreement_beyond_0.05_eV": {"on_each_member's_sign": {"agree": 3, "disagree": 0}, "on_each_pair's_order": {"agree": 3, "disagree": 0}}}, "activation_over_the_host's_own_atom_eV": {"count": 1, "mean": {"r²SCAN": 0.52, "PBEsol": 0.49, "RPBE": 0.45}, "methods'_agreement_beyond_0.05_eV": {"on_each_member's_sign": {"agree": 1, "disagree": 0}}}}, "on_Zr_sites": {"substitution_energy_eV": {"count": 1, "mean": {"r²SCAN": 1.85, "PBEsol": 1.85, "RPBE": 1.77}, "methods'_agreement_beyond_0.05_eV": {"on_each_member's_sign": {"agree": 1, "disagree": 0}}}, "binding_to_the_vacancy_eV": {"count": 1, "mean": {"r²SCAN": -0.45, "PBEsol": -0.45, "RPBE": -0.36}, "methods'_agreement_beyond_0.05_eV": {"on_each_member's_sign": {"agree": 1, "disagree": 0}}}, "barrier_eV": {"count": 1, "mean": {"r²SCAN": 0.42, "PBEsol": 0.37, "RPBE": 0.45}, "methods'_agreement_beyond_0.05_eV": {"on_each_member's_sign": {"agree": 1, "disagree": 0}}}, "activation_over_the_host's_own_atom_eV": {"count": 1, "mean": {"r²SCAN": 0.52, "PBEsol": 0.51, "RPBE": 0.48}, "methods'_agreement_beyond_0.05_eV": {"on_each_member's_sign": {"agree": 1, "disagree": 0}}}}}, "hops": [{"hop": 1, "cell": 1, "between_sites_of": "Ru", "no_binding": "The guest's places with and without the vacancy are 1.2 Å apart, so the difference between two sites might count as binding.", "barrier_eV": {"r²SCAN": 0.77, "PBEsol": 0.84, "RPBE": 0.74}, "end_over_start_eV": {"r²SCAN": 0.05, "PBEsol": 0.09, "RPBE": 0.05}, "substitution_energy_eV": {"r²SCAN": 0.13, "PBEsol": 0.17, "RPBE": 0.24}, "barrier_of_the_host's_own_atom_eV": {"r²SCAN": 0.53, "PBEsol": 0.56, "RPBE": 0.5}, "vacancy's_formation_energy_with_no_guest_eV": {"r²SCAN": 1.42, "PBEsol": 1.46, "RPBE": 1.37}, "log10_of_the_hop's_rate_per_s": {"100 °C": {"r²SCAN": 2.5, "PBEsol": 1.6, "RPBE": 2.9, "spread": 1.3}, "400 °C": {"r²SCAN": 7.4, "PBEsol": 6.9, "RPBE": 7.6, "spread": 0.7}}, "in_r²SCAN": {"with_no_vacancy": {"distance_from_the_site_Å": 0.6, "neighbours": {"Ru": {"count": 3, "shortest_Å": 2.13, "mean_Å": 2.18}, "Zr": {"count": 5, "shortest_Å": 2.79, "mean_Å": 2.8}}, "charge_e": -0.59, "volume_Å³": 11.6, "moment_μB": 0.0}, "at_the_start": {"neighbours": {"Ru": {"count": 3, "shortest_Å": 2.19, "mean_Å": 2.23}, "Zr": {"count": 6, "shortest_Å": 2.57, "mean_Å": 2.85}}, "charge_e": -0.72, "volume_Å³": 12.3, "moment_μB": 0.0, "atoms_near": "Ru -2.07 -0.68 -0.23; Ru 1.84 -0.90 0.83; Ru -1.26 1.73 -0.78; Zr -0.57 -2.02 1.48; Zr 1.49 1.87 -1.20; Zr 1.49 1.66 1.83; Zr -0.10 -2.50 -1.50; Zr -2.02 0.70 2.11; Zr -0.75 0.04 -2.93; Ru 0.21 -0.22 3.31"}, "at_the_top": {"neighbours": {"Ru": {"count": 1, "shortest_Å": 2.01, "mean_Å": 2.01}, "Zr": {"count": 3, "shortest_Å": 2.44, "mean_Å": 2.51}}, "charge_e": -1.03, "volume_Å³": 17.2, "moment_μB": 0.0, "atoms_near": "Ru 0.51 -1.22 1.51; Zr -0.66 2.13 -0.99; Zr 1.38 -1.80 -1.14; Zr -0.16 1.55 2.02; Zr -1.70 -2.54 -1.17; Zr 2.80 0.45 1.63; Zr -2.14 -1.84 1.77; Zr 0.42 0.34 -3.44"}, "moving_most_across_the_top": "the guest", "at_the_end": {"neighbours": {"Ru": {"count": 3, "shortest_Å": 2.17, "mean_Å": 2.27}, "Zr": {"count": 4, "shortest_Å": 2.45, "mean_Å": 2.58}}, "charge_e": -1.12, "volume_Å³": 13.6, "moment_μB": 0.0}, "jump_Å": 3.88, "neighbours_left_behind": 8, "other_atoms_that_moved_over_1_Å": ["Ru 1.2"], "band": [[0.0, 0.0], [0.1, -0.03], [0.3, 0.21], [1.0, 0.62], [1.8, 0.77], [2.7, 0.62], [2.8, 0.65], [3.1, 0.65], [3.6, 0.21], [3.9, -0.09]], "band's_warnings": ["neb_end_point"], "moved_with_spin": false, "rise_in_the_cell's_pressure_from_start_to_top_GPa": 0.27, "estimated_change_at_a_relaxed_volume_eV": {"barrier": 0.01}}}, {"hop": 2, "cell": 1, "between_sites_of": "Ru", "barrier_eV": {"r²SCAN": 1.18, "PBEsol": 1.13, "RPBE": 1.03}, "end_over_start_eV": {"r²SCAN": 0.52, "PBEsol": 0.48, "RPBE": 0.45}, "substitution_energy_eV": {"r²SCAN": 0.16, "PBEsol": 0.08, "RPBE": 0.2}, "binding_to_the_vacancy_eV": {"r²SCAN": -0.36, "PBEsol": -0.38, "RPBE": -0.38}, "activation_over_the_host's_own_atom_eV": {"r²SCAN": 0.52, "PBEsol": 0.49, "RPBE": 0.45}, "barrier_of_the_host's_own_atom_eV": {"r²SCAN": 1.02, "PBEsol": 1.01}, "vacancy's_formation_energy_with_no_guest_eV": {"r²SCAN": 0.53, "PBEsol": 0.53, "RPBE": 0.5}, "log10_of_the_hop's_rate_per_s": {"100 °C": {"r²SCAN": -3.0, "PBEsol": -2.4, "RPBE": -1.0, "spread": 2.0}, "400 °C": {"r²SCAN": 4.3, "PBEsol": 4.7, "RPBE": 5.4, "spread": 1.1}}, "in_r²SCAN": {"with_no_vacancy": {"distance_from_the_site_Å": 0.3, "neighbours": {"Ru": {"count": 3, "shortest_Å": 2.18, "mean_Å": 2.39}, "Zr": {"count": 6, "shortest_Å": 2.55, "mean_Å": 2.68}}, "charge_e": -1.09, "volume_Å³": 13.0, "moment_μB": 0.0}, "at_the_start": {"neighbours": {"Ru": {"count": 2, "shortest_Å": 2.49, "mean_Å": 2.53}, "Zr": {"count": 6, "shortest_Å": 2.52, "mean_Å": 2.68}}, "charge_e": -1.58, "volume_Å³": 17.4, "moment_μB": 0.0, "atoms_near": "Ru 1.92 -1.48 -0.57; Zr -0.67 -2.42 0.24; Zr 1.80 1.69 -0.52; Zr -1.61 0.15 1.96; Ru 0.46 1.95 1.60; Zr 1.64 -0.74 1.84; Zr -2.52 -0.41 -1.46; Zr 0.93 -0.71 -2.73; Zr -1.65 2.50 -0.49"}, "at_the_top": {"neighbours": {"Zr": {"count": 6, "shortest_Å": 2.44, "mean_Å": 2.58}}, "charge_e": -1.87, "volume_Å³": 19.1, "moment_μB": 0.0, "atoms_near": "Zr -2.21 -0.77 -0.70; Zr 2.05 1.26 0.49; Zr 0.16 -2.47 0.80; Zr 1.63 -1.05 -1.74; Zr -1.14 2.33 0.37; Zr -0.85 0.11 2.59; Zr -0.68 1.05 -2.90; Ru 1.09 1.95 2.68"}, "moving_most_across_the_top": "the guest", "at_the_end": {"neighbours": {"Ru": {"count": 1, "shortest_Å": 2.56, "mean_Å": 2.56}, "Zr": {"count": 6, "shortest_Å": 2.48, "mean_Å": 2.59}}, "charge_e": -1.7, "volume_Å³": 17.2, "moment_μB": 0.0}, "jump_Å": 2.88, "neighbours_left_behind": 6, "other_atoms_that_moved_over_1_Å": [], "band": [[0.0, 0.0], [0.0, 0.1], [0.5, 0.52], [1.2], [1.9, 1.03], [2.5, 0.74], [2.9, 0.48]], "moved_with_spin": false, "rise_in_the_cell's_pressure_from_start_to_top_GPa": 0.08, "estimated_change_at_a_relaxed_volume_eV": {"barrier": 0.01}}}, {"hop": 3, "cell": 2, "between_sites_of": "Zr", "doubts": ["Some of these results are doubtful; see the notes after them."], "barrier_eV": {"r²SCAN": 0.42, "PBEsol": 0.37, "RPBE": 0.45}, "end_over_start_eV": {"r²SCAN": -3.0, "PBEsol": -2.87, "RPBE": -2.69}, "substitution_energy_eV": {"r²SCAN": 1.85, "PBEsol": 1.85, "RPBE": 1.77}, "binding_to_the_vacancy_eV": {"r²SCAN": -0.45, "PBEsol": -0.45, "RPBE": -0.36}, "activation_over_the_host's_own_atom_eV": {"r²SCAN": 0.52, "PBEsol": 0.51, "RPBE": 0.48}, "barrier_of_the_host's_own_atom_eV": {"r²SCAN": 0.35, "PBEsol": 0.32, "RPBE": 0.33}, "vacancy's_formation_energy_with_no_guest_eV": {"r²SCAN": 3.12, "PBEsol": 3.28, "RPBE": 2.94}, "log10_of_the_hop's_rate_per_s": {"100 °C": {"r²SCAN": 7.2, "PBEsol": 7.9, "RPBE": 6.8, "spread": 1.1}, "400 °C": {"r²SCAN": 10.0, "PBEsol": 10.4, "RPBE": 9.8, "spread": 0.6}}, "in_r²SCAN": {"with_no_vacancy": {"distance_from_the_site_Å": 1.0, "neighbours": {"Ru": {"count": 4, "shortest_Å": 2.07, "mean_Å": 2.28}, "Zr": {"count": 4, "shortest_Å": 2.65, "mean_Å": 2.71}}, "charge_e": -0.43, "volume_Å³": 10.0, "moment_μB": 0.0}, "at_the_start": {"neighbours": {"Ru": {"count": 4, "shortest_Å": 2.14, "mean_Å": 2.16}, "Zr": {"count": 3, "shortest_Å": 2.56, "mean_Å": 2.76}}, "charge_e": -0.33, "volume_Å³": 10.3, "moment_μB": 0.0, "atoms_near": "Ru -1.08 1.67 0.77; Ru 0.53 -2.02 -0.53; Ru -2.00 -0.78 0.19; Ru 1.78 0.46 -1.23; Zr -1.45 0.48 -2.06; Zr 1.11 1.61 2.00; Zr 0.58 2.65 -1.06; Ru 0.54 -1.26 -3.14; Ru 3.49 0.25 0.59"}, "at_the_top": {"neighbours": {"Ru": {"count": 4, "shortest_Å": 2.11, "mean_Å": 2.24}, "Zr": {"count": 1, "shortest_Å": 2.88, "mean_Å": 2.88}}, "charge_e": -0.18, "volume_Å³": 11.1, "moment_μB": 0.0, "atoms_near": "Ru 0.70 -1.37 -1.44; Ru -1.99 -0.26 -0.70; Ru -0.82 2.02 -0.12; Ru 0.67 -1.87 1.60; Zr 1.32 2.31 1.11; Ru 2.47 0.07 1.74; Zr -1.19 -2.91 -0.18; Zr -1.16 1.12 -2.83; Ru 2.03 1.29 -2.28; Zr 2.93 -1.92 0.08"}, "moving_most_across_the_top": "the guest", "at_the_end": {"neighbours": {"Ru": {"count": 5, "shortest_Å": 2.06, "mean_Å": 2.16}, "Zr": {"count": 3, "shortest_Å": 2.67, "mean_Å": 2.79}}, "charge_e": -0.29, "volume_Å³": 8.1, "moment_μB": 0.0}, "jump_Å": 3.89, "neighbours_left_behind": 6, "other_atoms_that_moved_over_1_Å": ["Zr 3.3", "Ru 2.4", "Ru 2.0", "Ru 1.6", "Zr 1.5", "Ru 1.5", "Ru 1.4", "Ru 1.4", "Zr 1.1"], "band": [[0.0, 0.0], [1.2, 0.4], [2.2, 0.28], [2.5, -0.04], [2.5, -0.9], [3.8, -1.35], [3.9, -3.01]], "other_bands'_tops_eV": ["0.47"], "moved_with_spin": false, "rise_in_the_cell's_pressure_from_start_to_top_GPa": -0.25, "estimated_change_at_a_relaxed_volume_eV": {"barrier": -0.03}}, "notes_on_the_results": {"doubts": ["At the start, a host atom lies over 1 Å from its place in the hop of the host's own atom.", "At the end, the guest lies over 1 Å from its place in the hop of the host's own atom."]}}, {"hop": 4, "cell": 3, "between_sites_of": "Ru", "no_binding": "Beside the vacancy the guest led to an arrangement that is lower for the host's own atom too, and that gain would count as binding.", "doubts": ["Some of these results are doubtful; see the notes after them."], "barrier_eV": {"r²SCAN": 1.43, "PBEsol": 1.52, "RPBE": 1.4}, "end_over_start_eV": {"r²SCAN": 0.59, "PBEsol": 0.76, "RPBE": 0.59}, "substitution_energy_eV": {"r²SCAN": 0.58, "PBEsol": 0.55, "RPBE": 0.61}, "barrier_of_the_host's_own_atom_eV": {"r²SCAN": 1.46, "PBEsol": 1.49, "RPBE": 1.38}, "vacancy's_formation_energy_with_no_guest_eV": {"PBEsol": 0.85, "RPBE": 0.92}, "log10_of_the_hop's_rate_per_s": {"100 °C": {"r²SCAN": -6.5, "PBEsol": -7.6, "RPBE": -6.1, "spread": 1.5}, "400 °C": {"r²SCAN": 2.4, "PBEsol": 1.8, "RPBE": 2.6, "spread": 0.8}}, "in_r²SCAN": {"with_no_vacancy": {"distance_from_the_site_Å": 0.9, "neighbours": {"Ru": {"count": 2, "shortest_Å": 2.16, "mean_Å": 2.19}, "Zr": {"count": 6, "shortest_Å": 2.5, "mean_Å": 2.72}}, "charge_e": -1.19, "volume_Å³": 14.6, "moment_μB": 0.0}, "at_the_start": {"neighbours": {"Ru": {"count": 2, "shortest_Å": 2.21, "mean_Å": 2.22}, "Zr": {"count": 6, "shortest_Å": 2.48, "mean_Å": 2.7}}, "charge_e": -1.35, "volume_Å³": 15.7, "moment_μB": 0.0, "atoms_near": "Ru -1.82 1.26 -0.07; Ru 0.67 2.12 0.10; Zr -1.98 -1.38 0.57; Zr 2.35 0.29 0.79; Zr -0.30 0.24 2.56; Zr -1.52 -0.32 -2.34; Zr 0.96 -2.41 1.14; Zr 1.09 1.45 -2.36"}, "at_the_top": {"neighbours": {"Zr": {"count": 6, "shortest_Å": 2.39, "mean_Å": 2.53}}, "charge_e": -1.91, "volume_Å³": 18.6, "moment_μB": 0.0, "atoms_near": "Zr -0.70 -2.26 0.31; Zr 2.37 -0.50 -0.15; Zr -2.34 0.64 -0.26; Zr 0.36 2.40 -0.34; Zr -0.66 -0.90 -2.47; Zr 1.23 0.93 2.30; Ru 1.48 0.46 -3.05; Zr -2.31 -0.44 2.62"}, "moving_most_across_the_top": "the guest", "at_the_end": {"neighbours": {"Ru": {"count": 1, "shortest_Å": 2.16, "mean_Å": 2.16}, "Zr": {"count": 6, "shortest_Å": 2.44, "mean_Å": 2.61}}, "charge_e": -1.72, "volume_Å³": 17.5, "moment_μB": 0.0}, "jump_Å": 3.77, "neighbours_left_behind": 6, "other_atoms_that_moved_over_1_Å": ["Ru 1.2"], "band": [[0.0, 0.0], [0.3, 0.27], [1.0, 0.75], [1.7, 1.18], [2.4, 1.42], [3.0, 1.3], [3.4, 1.02], [3.6, 0.98], [3.6, 0.98], [3.7, 0.96], [3.8, 0.72]], "other_bands'_tops_eV": ["1.42"], "moved_with_spin": false, "rise_in_the_cell's_pressure_from_start_to_top_GPa": -0.11, "estimated_change_at_a_relaxed_volume_eV": {"barrier": -0.01}}, "notes_on_the_results": {"doubts": ["At the start, a host atom lies over 1 Å from its place in the hop of the host's own atom."]}}], "run_times": ["r²SCAN relaxations and elastic bands in our DFT code, for a hop into a vacancy, 5 runs (99 atoms): 43 to 121 s each on one H100.", "searches for lower electronic states, and single points in r²SCAN, PBEsol and RPBE, in our DFT code, 6 runs (99 to 100 atoms): 42 to 120 s each on one H200.", "a search for paths on the learned potential PET-MAD-S 1.6, 4 runs (99 atoms): 701 to 1,026 s each on 4 vCPUs (AMD EPYC, Intel Xeon).", "searches for lower electronic states, and single points in r²SCAN, PBEsol and RPBE, in our DFT code, 9 runs (99 to 100 atoms): 39 to 139 s each on one H100.", "r²SCAN relaxations in our DFT code, of a guest on the host's site, 4 runs (100 atoms): 329 to 570 s each on 8 vCPUs (AMD EPYC 9755).", "r²SCAN relaxations and elastic bands in our DFT code, for a hop into a vacancy, 3 runs (99 atoms): 30 to 33 s each on one H200.", "r²SCAN relaxation of an element's crystal in our DFT code, 3 runs (2 to 12 atoms): 8 to 12 s each on 8 vCPUs (AMD EPYC).", "PBEsol relaxation of an element's crystal in our DFT code, 3 runs (2 to 12 atoms): 7 to 9 s each on 8 vCPUs (AMD EPYC).", "RPBE relaxation of an element's crystal in our DFT code, 3 runs (2 to 12 atoms): 7 to 9 s each on 8 vCPUs (AMD EPYC)."]}